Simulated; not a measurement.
{"formula": "Cu2AuAl", "space_group": "P4/mmm", "property": "Mössbauer parameters", "of": {"nucleus": "197Au"}, "method": {"name": "r²SCAN", "program": "dft", "known_error": "Those of linear gold(I) were 11 to 38% too small, and those of square-planar gold(III) up to 1.9 mm/s off, most of all where the measured one is near zero."}, "notes": ["Spin–orbit coupling is left out, which can move the gradients at and beside Au. In our tests it moved some heavy elements' by next to nothing, and Bi's in Bi₂Se₃ by over half.", "The line was fitted to shifts from −1.47 to +2.45 mm/s, so one outside that range may be further off."], "caution": "The crystal's structure or ground state is in some doubt; see the notes after the results.", "structure": {"cell": {"a": 3.782, "c": 3.822}, "sites": [["Cu", "2e", 0, 0.5, 0.5], ["Au", "1a", 0, 0, 0], ["Al", "1c", 0.5, 0.5, 0]], "relaxed_in": "r²SCAN", "starting_structure": "a calculated one from the Alexandria database"}, "values": {"sites": {"Au": {"isomer_shift_mm_per_s": null, "quadrupole_splitting_mm_per_s": -0.77, "Vzz_1e21_V_per_m2": -7.31, "asymmetry": 0, "Vzz_axis": "along c"}}}, "ground_state": {"method": "r²SCAN", "program": "dft", "energy_above_hull_meV_per_atom": 23, "magnetic_order": "none"}, "notes_on_the_results": {"notes": ["The parameters are for atoms at rest. Velocities are for the γ ray of 77.3 keV. The splitting has the sign of eQVzz, for the ground level's tabulated quadrupole moment Q of +547 mb (Stone, IAEA, INDC(NDS)-0833, 2021).", "At Au the isomer shift comes out as +3.21 mm/s.", "By Löwdin's projections in the DFT code, Au's d orbitals hold 9.64 electrons, and dxy + dx²−y² − (dxz + dyz)/2 − dz² is −0.06, with z along the axis of Vzz. These counts move charge from anions to cations, so they compare only between sites with like neighbours, and to about 0.03 electron. A positive imbalance makes Vzz more positive, but uneven p orbitals, which aren't counted, often outweigh it.", "The isomer shift is against a source in Pt, from the density at the nucleus by a straight line that is fitted to the measured shifts of 12 sites. It misses those by nearly a fifth of their range, so the shift isn't given as a value.", "The remaining notes are on the crystal's structure and ground state.", "The crystal lies 23 meV per atom above another structure of this formula, one built by analogy with a form of Cu₂AuGa, in space group Pmmn."]}, "run_times": {"this_property": ["r²SCAN single point with electric field gradients (4 atoms, 17,640 k-points): 71 s on 4 vCPUs (Intel Xeon).", "r²SCAN single point with electric field gradients on a coarser k-mesh as a check (4 atoms, 6,750 k-points): 12 s on 4 vCPUs (Intel Xeon).", "r²SCAN single point (4 atoms, 3,920 k-points): 25 s on 4 vCPUs (Intel Xeon).", "Together these used 7.2 vCPU-minutes."]}}